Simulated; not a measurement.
{"formula": "MgSc2SnO6", "space_group": "R3", "property": "band gap under pressure", "method": {"name": "r²SCAN, from cells of slightly less and more volume with the shape and atoms relaxed, at 0 K", "program": "dft", "known_error": "In our tests of r²SCAN on nine mostly stiff crystals without moments, the gap's dE/d ln V was on average 1.0 eV from the measured one and its dE/dP 7 meV per GPa, though a soft crystal's error per GPa can be many times that."}, "notes": ["The slopes leave out spin–orbit coupling, which can change them.", "The remaining notes are on the crystal's structure and ground state.", "The gap in r²SCAN is typically 20 to 30% too narrow, by our tests."], "structure": {"cell": {"a": 5.295, "c": 14.203}, "sites": [["Mg", "3a", 0, 0, 0], ["Sc", "3a", 0, 0, 0.2128], ["Sc", "3a", 0, 0, 0.7119], ["Sn", "3a", 0, 0, 0.5037], ["O", "9b", 0.0024, 0.704, 0.6043], ["O", "9b", 0.009, 0.3074, 0.1055]], "relaxed_in": "r²SCAN", "starting_structure": "a calculated one from the Alexandria database"}, "values": {"gap_slope_with_pressure_meV_per_GPa": 40.9, "gap_slope_with_log_volume_eV": -6.97, "least_direct_gap_slope_with_log_volume_eV": -6.95, "hydrostatic_bulk_modulus_GPa": 171}, "ground_state": {"method": "r²SCAN", "program": "dft", "energy_above_hull_meV_per_atom": 41, "band_gap_eV": 4.55, "band_gap_with_spin_orbit_eV": 4.55, "magnetic_order": "none"}, "notes_on_the_results": {"notes": ["With 2% less and more volume (steps of 0.02 in ln V), and the shape and atoms relaxed, the pressure changes by +3.55 and −3.27 GPa, which is a bulk modulus of 171 GPa. Each 1% of volume changes a by 0.28% and c by 0.44%.", "The r²SCAN gap changes by +139 meV when squeezed and by −140 meV when stretched, so dE/d ln V is −6.97 eV and dE/dP is 40.9 meV per GPa.", "The least direct gap changes by +139 meV when squeezed and by −139 meV when stretched, so its dE/d ln V is −6.95 eV and its dE/dP is 40.8 meV per GPa."]}, "run_times": {"this_property": ["r²SCAN relaxation in a fixed cell, 5 runs (10 atoms, 7×7×7 k-mesh): from 7 s (1 step) to 14 s (5 steps) on 16 vCPUs (AMD EPYC), summing to 54 s.", "r²SCAN single point with band energies, 3 runs (10 atoms, 98 k-points, bands at 52 k-points): 10 to 13 s each on 4 vCPUs (AMD EPYC), summing to 34 s.", "Together these used 17 vCPU-minutes."]}}